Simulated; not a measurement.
{"material": "amorphous Hf₀.₇Al₀.₃O₁.₈₅ on GaN", "family": "amorphous insulators on GaN and silicon carbide", "design": {"channel": "GaN", "host": "Hf", "guest": "Al", "share": 0.3, "nitrogen": 0}, "what": "one cell of amorphous Hf₀.₇Al₀.₃O₁.₈₅", "formula": "Al12Hf28O74", "method": "Quenched from the melt with the learned potential PET-MAD, which also gave the vibrations, and relaxed with its cell in r²SCAN (our DFT code). The gap with vibrations is from one snapshot, so its difference from the gap at rest is noisy. A gap is at Γ. It passes over one filled level for every 20 anions, and up to as many empty ones that are spread over fewer than ten atoms. The optical permittivity is from r²SCAN in VASP.", "check_against_measurements": {"summary": "Barriers for holes were compared with 18 photoemission values from three groups, mostly of simple oxides on GaN. A change of insulator within one group's values was 0.63 eV off, against 1.03 eV for predicting no change, but among the metal oxides alone it was hardly better than predicting no change. Barriers for electrons failed the same check (1.6 eV off, no better than no change), and oxynitrides, the interface's own dipole and the other properties are unchecked.", "properties": {"barrier for holes": {"bar": "missed, with an error in a change of 0.63 eV, where 0.5 was allowed and predicting no change gives 1.03", "least_change_taken_as_resolved": "0.65 eV"}}, "failed": {"barrier for electrons": "an error in a change of 1.63 eV, against a bar of 0.50 and 1.60 for predicting no change"}}, "caveats": ["The hybrid's gaps of these glasses can miss those of real films by about 2 eV either way. Silica's is 9.9 eV against a measured 8.9 (Afanas'ev and Stesmans, 2000), and MgO's barriers on GaN are 2.3 eV for holes and 0.1 for electrons, against a measured 1.2 and 2.8 (Supardan and colleagues, 2019)."], "caution": "Some of these results are doubtful; see the notes after them.", "quench_ps": 13.8, "partly_crystallised": false, "density_g_cm3": 7.673, "optical_permittivity_zz": 3.814, "gap_ev": {"r2scan": 4.556, "hse06": 5.672, "dielectric_dependent_pbe0": 6.554, "dielectric_dependent_pbe0_with_vibrations": 6.435}, "cations": {"Al": {"anions_around": 4.667, "median_bond_angstrom": 1.807}, "Hf": {"anions_around": 6.393, "median_bond_angstrom": 2.109}}, "largest_force_left_ev_angstrom": 0.047, "structure_from_learned_potential": {"lattice_angstrom": [[11.221, 0.0, 0.0], [0.0, 11.221, 0.0], [0.0, 0.0, 11.221]], "sites_fractional": [["O", 0.1035, 0.2185, 0.3939], ["O", 0.6016, 0.4206, 0.908], ["O", 0.3983, 0.9972, 0.0563], ["Hf", 0.8738, 0.9759, 0.2714], ["O", 0.0746, 0.126, 0.1712], ["Hf", 0.1828, 0.3123, 0.9033], ["Hf", 0.9641, 0.9458, 0.5505], ["O", 0.0967, 0.5444, 0.448], ["Hf", 0.9618, 0.6579, 0.3884], ["O", 0.2791, 0.4465, 0.9907], ["O", 0.8044, 0.6685, 0.0831], ["O", 0.9249, 0.7903, 0.9009], ["O", 0.7984, 0.6069, 0.3079], ["O", 0.7912, 0.4937, 0.7753], ["O", 0.5332, 0.8195, 0.068], ["Hf", 0.1992, 0.7666, 0.6079], ["Al", 0.39, 0.1628, 0.7323], ["Hf", 0.7711, 0.8335, 0.8165], ["O", 0.9119, 0.7959, 0.2733], ["Hf", 0.3012, 0.3198, 0.1533], ["O", 0.6797, 0.3164, 0.157], ["Al", 0.1418, 0.0795, 0.3171], ["Al", 0.9073, 0.1587, 0.8722], ["Hf", 0.5658, 0.2733, 0.5609], ["O", 0.0252, 0.9878, 0.3772], ["O", 0.9799, 0.4781, 0.6827], ["O", 0.1579, 0.725, 0.7881], ["O", 0.8973, 0.3325, 0.5118], ["Hf", 0.9431, 0.4679, 0.8684], ["O", 0.2669, 0.7088, 0.4448], ["O", 0.503, 0.9437, 0.4329], ["O", 0.5994, 0.5748, 0.1262], ["Al", 0.0229, 0.2329, 0.5287], ["O", 0.711, 0.9274, 0.1854], ["O", 0.3964, 0.8414, 0.2593], ["O", 0.8413, 0.4187, 0.0167], ["Hf", 0.6046, 0.5137, 0.7658], ["O", 0.8599, 0.1807, 0.0246], ["Al", 0.8252, 0.2837, 0.3769], ["O", 0.2943, 0.19, 0.2692], ["O", 0.0019, 0.2908, 0.86], ["Al", 0.5021, 0.5191, 0.2372], ["O", 0.956, 0.9386, 0.1082], ["O", 0.4611, 0.3714, 0.1917], ["O", 0.3871, 0.6008, 0.2995], ["Hf", 0.6747, 0.5984, 0.451], ["Hf", 0.6967, 0.2919, 0.9791], ["Al", 0.8396, 0.4601, 0.6107], ["Al", 0.5715, 0.272, 0.2797], ["O", 0.6231, 0.4678, 0.3274], ["O", 0.1119, 0.9153, 0.6722], ["O", 0.2962, 0.4399, 0.4827], ["Hf", 0.4768, 0.7981, 0.7734], ["O", 0.8268, 0.8858, 0.6582], ["Hf", 0.7588, 0.4911, 0.1748], ["Hf", 0.4457, 0.7582, 0.4227], ["O", 0.2668, 0.0523, 0.4265], ["O", 0.6057, 0.9174, 0.7174], ["O", 0.2679, 0.5904, 0.6508], ["O", 0.5341, 0.1132, 0.2264], ["O", 0.2773, 0.6518, 0.0549], ["O", 0.4261, 0.0326, 0.8184], ["O", 0.0978, 0.3507, 0.0771], ["O", 0.5879, 0.1507, 0.975], ["Hf", 0.9538, 0.256, 0.1506], ["Al", 0.2504, 0.5574, 0.3736], ["O", 0.0531, 0.6371, 0.2169], ["O", 0.7652, 0.2026, 0.8204], ["O", 0.1725, 0.0198, 0.9478], ["O", 0.4424, 0.6129, 0.7969], ["O", 0.634, 0.7622, 0.5309], ["Hf", 0.9637, 0.7539, 0.095], ["O", 0.6773, 0.2543, 0.4059], ["Al", 0.3928, 0.5169, 0.5832], ["O", 0.1677, 0.462, 0.8036], ["Hf", 0.657, 0.9365, 0.5364], ["O", 0.8844, 0.3845, 0.265], ["O", 0.1327, 0.8268, 0.0357], ["Hf", 0.6247, 0.0876, 0.7931], ["O", 0.0281, 0.5833, 0.9787], ["O", 0.6474, 0.702, 0.7991], ["O", 0.6452, 0.1121, 0.6042], ["O", 0.9673, 0.1107, 0.5972], ["O", 0.4946, 0.601, 0.5098], ["Hf", 0.3273, 0.827, 0.0888], ["O", 0.9528, 0.017, 0.8411], ["O", 0.3547, 0.7993, 0.9012], ["Hf", 0.3912, 0.0185, 0.3005], ["O", 0.0352, 0.7715, 0.5101], ["Hf", 0.2855, 0.2438, 0.454], ["O", 0.6905, 0.9541, 0.9225], ["O", 0.2589, 0.1903, 0.8033], ["O", 0.8043, 0.9532, 0.4388], ["O", 0.4638, 0.2777, 0.407], ["O", 0.8453, 0.5931, 0.5214], ["Hf", 0.148, 0.5347, 0.1058], ["Hf", 0.2779, 0.6118, 0.8688], ["Hf", 0.1388, 0.4677, 0.6118], ["Al", 0.1089, 0.9876, 0.0939], ["O", 0.1531, 0.2942, 0.5957], ["Al", 0.321, 0.0766, 0.9372], ["O", 0.3007, 0.2135, 0.0147], ["O", 0.3905, 0.1848, 0.5831], ["O", 0.4765, 0.4181, 0.6633], ["O", 0.3785, 0.8102, 0.6259], ["O", 0.6802, 0.4416, 0.5854], ["O", 0.8681, 0.1602, 0.2866], ["Hf", 0.5836, 0.0029, 0.0768], ["Hf", 0.0753, 0.8901, 0.8514], ["O", 0.5288, 0.2307, 0.7534], ["O", 0.2213, 0.9641, 0.2056], ["Hf", 0.6611, 0.747, 0.1645], ["O", 0.2176, 0.4521, 0.2517], ["O", 0.5923, 0.7127, 0.3213]]}, "structure_after_r2scan": {"lattice_angstrom": [[11.247, -0.024, 0.032], [-0.024, 11.278, -0.157], [0.032, -0.157, 11.101]], "sites_fractional": [["O", 0.1045, 0.218, 0.3969], ["O", 0.6026, 0.4183, 0.9071], ["O", 0.3983, 0.0001, 0.0622], ["Hf", 0.8695, 0.9736, 0.2733], ["O", 0.0782, 0.1271, 0.1711], ["Hf", 0.1837, 0.3122, 0.8981], ["Hf", 0.9663, 0.9495, 0.5531], ["O", 0.0978, 0.5486, 0.4509], ["Hf", 0.9628, 0.6593, 0.3902], ["O", 0.2797, 0.4476, 0.9883], ["O", 0.8007, 0.6701, 0.0827], ["O", 0.9233, 0.7881, 0.9], ["O", 0.8015, 0.6045, 0.3091], ["O", 0.7922, 0.4902, 0.7773], ["O", 0.5318, 0.8202, 0.0511], ["Hf", 0.201, 0.768, 0.6101], ["Al", 0.3902, 0.1575, 0.7323], ["Hf", 0.7735, 0.8343, 0.8151], ["O", 0.9116, 0.796, 0.2765], ["Hf", 0.2999, 0.318, 0.1549], ["O", 0.6795, 0.3154, 0.1556], ["Al", 0.1417, 0.0787, 0.3189], ["Al", 0.9099, 0.158, 0.8645], ["Hf", 0.566, 0.2735, 0.5631], ["O", 0.0239, 0.9899, 0.3783], ["O", 0.9806, 0.4835, 0.6818], ["O", 0.1511, 0.7222, 0.7851], ["O", 0.8973, 0.3313, 0.5144], ["Hf", 0.9458, 0.468, 0.8676], ["O", 0.2687, 0.7083, 0.4459], ["O", 0.5017, 0.9411, 0.4321], ["O", 0.5985, 0.5693, 0.1207], ["Al", 0.0232, 0.2343, 0.5334], ["O", 0.7067, 0.9229, 0.1854], ["O", 0.397, 0.8396, 0.2543], ["O", 0.8411, 0.4191, 0.0149], ["Hf", 0.6059, 0.5151, 0.7694], ["O", 0.8643, 0.1826, 0.0199], ["Al", 0.8254, 0.2833, 0.3768], ["O", 0.2978, 0.1912, 0.2703], ["O", 0.0032, 0.2904, 0.8535], ["Al", 0.5025, 0.5181, 0.2347], ["O", 0.9541, 0.9375, 0.1098], ["O", 0.4598, 0.3695, 0.1917], ["O", 0.3859, 0.598, 0.2976], ["Hf", 0.676, 0.5978, 0.4513], ["Hf", 0.6986, 0.2923, 0.9762], ["Al", 0.8397, 0.4627, 0.6122], ["Al", 0.5718, 0.2758, 0.2806], ["O", 0.6226, 0.467, 0.3241], ["O", 0.1162, 0.9176, 0.6742], ["O", 0.2959, 0.4416, 0.4828], ["Hf", 0.4778, 0.7994, 0.7806], ["O", 0.8283, 0.8885, 0.6581], ["Hf", 0.7584, 0.4902, 0.1746], ["Hf", 0.4468, 0.7559, 0.418], ["O", 0.2675, 0.0537, 0.4257], ["O", 0.6051, 0.9158, 0.7155], ["O", 0.273, 0.5909, 0.6557], ["O", 0.5363, 0.1139, 0.2297], ["O", 0.2755, 0.6537, 0.0567], ["O", 0.4265, 0.0311, 0.8209], ["O", 0.098, 0.35, 0.0731], ["O", 0.5909, 0.1502, 0.976], ["Hf", 0.9563, 0.254, 0.1501], ["Al", 0.2502, 0.5567, 0.3746], ["O", 0.0541, 0.6382, 0.2192], ["O", 0.767, 0.2002, 0.8163], ["O", 0.1747, 0.0151, 0.9504], ["O", 0.4448, 0.6157, 0.8045], ["O", 0.6378, 0.7629, 0.5228], ["Hf", 0.9619, 0.7508, 0.0965], ["O", 0.6775, 0.2565, 0.4062], ["Al", 0.3961, 0.5171, 0.5836], ["O", 0.1627, 0.465, 0.8053], ["Hf", 0.6549, 0.9365, 0.5349], ["O", 0.8833, 0.3824, 0.2651], ["O", 0.1287, 0.8252, 0.0361], ["Hf", 0.6253, 0.087, 0.7913], ["O", 0.0265, 0.5849, 0.9835], ["O", 0.6502, 0.7026, 0.7979], ["O", 0.6447, 0.1111, 0.6026], ["O", 0.9713, 0.1145, 0.6066], ["O", 0.4952, 0.6025, 0.5098], ["Hf", 0.3188, 0.8293, 0.0865], ["O", 0.9533, 0.0137, 0.8426], ["O", 0.343, 0.8018, 0.8987], ["Hf", 0.3921, 0.0176, 0.2993], ["O", 0.0359, 0.7761, 0.5107], ["Hf", 0.287, 0.2454, 0.4574], ["O", 0.6916, 0.956, 0.921], ["O", 0.2564, 0.1854, 0.7988], ["O", 0.8046, 0.9576, 0.4423], ["O", 0.4643, 0.2844, 0.4104], ["O", 0.8457, 0.5939, 0.5244], ["Hf", 0.149, 0.5339, 0.1063], ["Hf", 0.2763, 0.6134, 0.8676], ["Hf", 0.1404, 0.4715, 0.6131], ["Al", 0.1057, 0.9862, 0.0954], ["O", 0.1543, 0.2987, 0.599], ["Al", 0.321, 0.0744, 0.9407], ["O", 0.2996, 0.2148, 0.0113], ["O", 0.3924, 0.1836, 0.5826], ["O", 0.4766, 0.4191, 0.6646], ["O", 0.3795, 0.8099, 0.6337], ["O", 0.6802, 0.4445, 0.5858], ["O", 0.8691, 0.1585, 0.2853], ["Hf", 0.5842, 0.0036, 0.0757], ["Hf", 0.0745, 0.8874, 0.8521], ["O", 0.5275, 0.2284, 0.7555], ["O", 0.2187, 0.9624, 0.2064], ["Hf", 0.651, 0.7445, 0.1537], ["O", 0.2136, 0.4513, 0.2521], ["O", 0.5899, 0.7054, 0.3142]]}, "notes_on_the_results": {"known_limit": "Against 12 measured cases on GaN and SiC, ten of this method's conduction edges were within about 0.8 eV, as often high as low. MgO's was about 3 eV too low, and that of an oxide of Al and Ti 1.5 eV too high. So a change in the barrier for electrons between insulators was no better than predicting none. "}, "run_times": ["r²SCAN and HSE06 on the channel's crystal in our DFT code (4 atoms): 11 s on 16 vCPUs (Intel Xeon).", "melt, quench and vibrations of the glass with PET-MAD, 6 runs (114 atoms): 2,317 to 2,909 s each on 4 vCPUs (AMD EPYC).", "r²SCAN relaxation of the glass in our DFT code, 6 runs (114 atoms): 196 to 564 s each on 16 vCPUs (AMD EPYC, Intel Xeon).", "levels of the glass in our DFT code, once with HSE06 and twice with dielectric-dependent PBE0, 6 runs (114 atoms): 466 to 752 s each on 16 vCPUs (AMD EPYC).", "melt and quench of the insulator on the channel with PET-MAD, 10 runs (291 atoms): 1,087 to 5,585 s each on 16 vCPUs (AMD EPYC, Intel Xeon).", "r²SCAN relaxation of the stack in our DFT code, 10 runs (381 atoms): 429 to 1,017 s each on 16 vCPUs (AMD EPYC, Intel Xeon)."]}